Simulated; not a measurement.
{"formula": "BaCaTe4", "space_group": "P4/nbm", "property": "point defect", "of": {"defect": "I on Te's site"}, "method": {"name": "r²SCAN+rVV10 supercell at one k-point, searched from several starting structures in PBEsol, corrected for its size, and set against HSE06's band edges", "program": "VASP 6.6.1, with our DFT code for the band edges and the permittivity, and pydefect 0.10.1 for the correction", "known_error": "Twenty donors' levels were 0.15 eV from measured ones on average, but the seven deeper than 0.1 eV were 0.4 off and the worst 1.4; formation energies were 0.5 eV off for Schottky and Frenkel pairs, nearly all in halides, and a like calculation of neutral oxygen vacancies was 0.8 eV off."}, "notes": ["Charges from +1 to −1 were calculated, in a supercell of 48 atoms whose images lie 13.0 Å apart. There, at one mean-value k-point, away from Γ, VASP relaxed eleven defect structures with PBEsol, and then, with r²SCAN+rVV10, the best at each charge that the defect held. A relaxation stops, often at its first step in the second functional, once it is predicted to gain under 4 meV more in the first or 8 meV in the second, and that gain is counted. One that runs out of steps may have up to 50 meV left. The size correction (after Kumagai and Oba) uses a static permittivity of 10.6 to 14.0 by axis.", "I₂ is taken as no richer than at 1000 K and 1 bar, and all else is at 0 K.", "Only the nearest neighbours are listed, so longer bonds may be left out."], "caution": "Some of these results are doubtful; see the notes after them.", "values": {"host_band_gap_eV": 0.85, "stable_charges": [0, -1], "transition_levels": [{"charges": "0/-1", "above_valence_band_eV": 0.32, "below_conduction_band_eV": 0.53}], "formation_energy_with_fermi_level_at_valence_band_top_eV": {"+1": 1.37, "0": 1.32, "-1": 1.64}, "formation_energy_with_fermi_level_in_mid_gap_eV": 1.22, "growth_for_these_energies": {"favours_the_defect": "most", "chemical_potentials_from_elements_at_0_K_eV": {"I": -1.06, "Te": -0.03}, "in_equilibrium_with": ["the phases into which the crystal would decompose, in its place", "I₂ gas at 1000 K and 1 bar", "solid BaTe₃ from the Materials Project", "solid BaTeI from our own calculations"]}, "unpaired_electrons": {"0": 1, "-1": 0}, "capture_of_a_carrier": {"charge_before": 0, "captures": "electron", "zero_phonon_line_eV": 0.53, "relaxation_energy_eV": 0.25, "mean_phonon_energy_meV": 15, "huang_rhys_factor": 17.0, "classical_barrier_to_nonradiative_capture_eV": 0.08, "emission_peak_if_radiative_eV": 0.28, "emission_width_at_300_K_eV": 0.27}}, "structure": {"origin_choice": 2, "cell": {"a": 7.005, "c": 8.461}, "sites": [["Ba", "2a", 0.25, 0.25, 0], ["Ca", "2b", 0.25, 0.25, 0.5], ["Te", "8m", 0.1091, 0.8909, 0.2734]], "relaxed_in": "r²SCAN+rVV10", "starting_structure": "a calculated one from the Alexandria database"}, "ground_state": {"method": "r²SCAN+rVV10", "program": "our DFT code", "energy_above_hull_meV_per_atom": 34, "magnetic_order": "none"}, "notes_on_the_results": {"notes": ["Aligned by the mean electrostatic potential, HSE06's valence-band top lies 0.20 eV below r²SCAN+rVV10's, and its conduction-band bottom 0.20 eV above r²SCAN+rVV10's, whose gap is 0.46 eV with the supercell's settings. These values leave out spin–orbit coupling, which narrows the ground state's gap by 0.05 eV. Unless it is said below, a deep level stays put while those edges move, so its depth changes by that edge's shift.", "No positive state was found to be stable in the gap (though the crossing (+1/0) lies only 0.05 eV inside the valence band).", "At a charge of 0, with one unpaired electron and 54% of the atoms' spin on one Te, it has 5 Te at 3.27 to 3.88 Å, 2 Ca at 3.31 Å and 2 Ba at 3.54 Å, where Te had 5 Te at 2.79 to 3.82 Å, 2 Ca at 3.31 Å and 2 Ba at 3.56 Å. At a charge of −1, it has 2 Ca at 3.18 to 3.23 Å, 2 Ba at 3.45 to 3.49 Å and 4 Te at 3.48 to 3.80 Å, where Te had 4 Te at 2.79 to 3.82 Å, 2 Ca at 3.31 Å and 2 Ba at 3.56 Å, and lies 0.4 Å off the site.", "At a charge of +1 it or the atoms near it can rearrange, but the best such structure that was found misses being stable by 0.05 eV where it comes nearest: it has 2 Te at 3.18 to 3.68 Å, 2 Ca at 3.38 to 3.40 Å and 2 Ba at 3.58 Å, where Te had 2 Te at 2.79 to 3.82 Å, 2 Ca at 3.31 Å and 2 Ba at 3.56 Å.", "These energies put the crystal 34 meV per atom above its competing phases of other formulas, so it is taken as level with them, which narrows the chemical potentials' range or fixes them.", "At a charge of 0 the defect can capture an electron from the conduction-band bottom, which frees 0.53 eV. The atoms then move, by 4.9 amu^½ Å in mass-weighted distance, and give 0.25 eV to phonons, so the emission peaks at 0.28 eV. Of that relaxation, 0.06 eV is the correction for the cell's size, mostly for the ions' polarisation beyond it. The motion and its forces are only those within the cell. By the forces that set off that motion, the phonons' mean energy is 15 meV, and so the Huang–Rhys factor is 17. That makes the band 0.14 eV wide at half its height in the cold, and 0.27 eV at 300 K. The two states' parabolas cross 0.08 eV up, which is the classical barrier to capture without light. Any error in HSE06's gap passes into these energies. Stiff modes rule the phonons' mean energy, so the Huang–Rhys factor is a lower bound. In our tests in GaN, this method's emission peaks were 0.15 to 0.9 eV too low.", "The remaining notes are on the crystal's structure and ground state.", "In r²SCAN+rVV10, a gap as narrow as this crystal's is often half the real one, or less."]}, "run_times": {"this_property": ["Our DFT code, r²SCAN single point, 2 runs (12 atoms): 8 s (36 k-points) and 15 s (96 k-points) on 4 vCPUs.", "Our DFT code, r²SCAN single point with band energies, 3 runs (12 atoms): from 11 s (54 k-points, bands at 4 k-points) to 2.0 min (64 k-points, bands at 39 k-points) on 4 vCPUs, summing to 2.4 min.", "Our DFT code, HSE06 single point with band energies (12 atoms, 32 k-points, bands at 1 k-point): 91 s on 16 vCPUs (Intel Xeon 6975P-C).", "Our DFT code, r²SCAN DFPT Γ-point phonons, permittivity and Born charges with their ground state (12 atoms, 64 k-points, further k-points of its own for the field's response): 81 s on 16 vCPUs (AMD EPYC).", "pydefect, finite-size charge corrections, 12 runs: 2 to 3 s each on 4 vCPUs (AMD EPYC), summing to 33 s.", "Its runs, timed or not, include those on the perfect crystal, and any on an element, but not those behind its hull of competing phases."]}}